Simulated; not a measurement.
{"formula": "BaRu2Ge2", "space_group": "Fddd", "property": "dilute substitutional solute", "of": {"solute": "Ga"}, "method": {"name": "r²SCAN supercell, relaxed in a fixed cell and corrected for its strain", "program": "dft", "known_error": "In pure non-magnetic metals, plain r²SCAN missed 22 measured heats of solution by 0.13 eV on average and up to 0.5, 32 changes of volume by 0.6 Å³ and up to 3.8, with transition metals' the worst, and 18 bindings with a vacancy by 0.07 eV and up to 0.2, and all three heats at saturation were 0.3 to 0.7 eV too high; no compound was checked."}, "notes": ["One atom of Ga took the place of one of Ge or Ru or Ba in a supercell of 60 atoms that repeats every 10.6 Å, and the atoms were relaxed in the fixed cell. Each of three unlike sites was calculated."], "caution": "Some of these results are doubtful; see the notes after them.", "structure": {"origin_choice": 2, "cell": {"a": 6.479, "b": 10.573, "c": 12.61}, "sites": [["Ba", "8a", 0.125, 0.125, 0.125], ["Ru", "16g", 0.125, 0.125, 0.5012], ["Ge", "16f", 0.125, 0.4487, 0.125]], "relaxed_in": "r²SCAN", "starting_structure": "a calculated one from the Materials Project"}, "values": {"replaces": "Ge", "heat_of_solution_from_its_element_eV": -0.48, "chemical_potential_of_the_replaced_atom_for_that_heat_from_its_element_eV": -1.17, "heat_of_solution_at_saturation_eV": 0.29, "change_of_volume_Å3_per_solute_atom": 1.2}, "ground_state": {"method": "r²SCAN", "program": "dft", "energy_above_hull_meV_per_atom": 0, "magnetic_order": "none"}, "notes_on_the_results": {"notes": ["Its heat of solution on Ge is −0.48 eV, counted from α-Ga (space group Cmce), so dissolving it gives off heat. That is for the growth of the host that favours the solute most, with a chemical potential, counted from the element at 0 K, of −1.17 eV for Ge, in equilibrium with elemental Ru and solid BaRuGe from OQMD. The heat would be 0.71 eV on Ru and 1.88 eV on Ba, in the growth that favours each. So those differences needn't be site preferences. The Ga prefers the site of Ge to that of Ru by 1.59 eV where the host is grown poorest in Ge, the site of Ge to that of Ru by 0.31 eV where it is poorest in Ru, and the site of Ge to that of Ru by 0.97 eV where it is poorest in Ba. At saturation the heat on Ge is 0.29 eV, with chemical potentials, counted from the elements at 0 K, of −0.75 eV for Ga and −1.15 eV for Ge, in equilibrium with elemental Ru, solid Ba₂Ge from the Materials Project and solid BaRuGa₃ from Alexandria. That heat depends on how stable solid BaRuGa₃ really is, for which only a predicted structure was used. The higher the heat at saturation, the less dissolves.", "With the Ga on Ge, relaxing moves the nearest atoms: 4 Ru by 0.04 Å outwards. The Ga stays on the site, and as nearest neighbours has 4 Ru at 2.45 to 2.48 Å. By the cell's stress and the host's bulk modulus, each atom of Ga would swell the crystal by 1.2 Å³, or 6% of a mean atom's volume. This state has no moments, and no run started with one on the solute.", "On Ru the Ga would change the volume by +5.4 Å³, and has 4 Ge at 2.51 Å and 1 Ru at 2.96 Å. On Ba it would change the volume by −6.0 Å³, ends 1.39 Å off the site, and has 3 Ru at 2.64 to 2.82 Å and 2 Ge at 2.65 to 2.79 Å.", "No site between the atoms was calculated. Each cell was relaxed again after the Ga had been pushed 0.3 Å off its place, so that no symmetry could hold it. That lowered the cell's energy by 0.38 eV for the lone Ga on Ba, and the results above are for that form. A lower form may still have been missed. Zero-point motion and the entropy of vibrations are left out."]}, "run_times": {"this_property": ["Choice of a supercell: 2 s on 16 vCPUs (AMD EPYC).", "r²SCAN single point, 11 runs: from 46 s (10 atoms, 720 k-points) to 5.9 min (60 atoms, 120 k-points) on 16 vCPUs (AMD EPYC), summing to 24 min.", "r²SCAN relaxation in a fixed cell, 10 runs (60 atoms, 16 k-points): from 39 s (4 steps) to 3.0 min (11 steps) on 16 vCPUs (AMD EPYC), summing to 13 min.", "Together these used 10 vCPU-hours.", "Its runs, timed or not, include those on the perfect crystal, but not any shared ones behind its elements' energies and its competing phases."]}}